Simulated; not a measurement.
{"property": "binding energies and charge levels of a defect pair", "host": "zinc-blende ZnTe", "formula": "ZnTe", "space_group": "F-43m", "defect": "a vacancy of Te next to a vacancy of Te", "symbol": "v_Te–v_Te", "method": "The defects' values and the gaps are calculated by DFT, and not measured. The main ones are the hybrid HSE06's, with r²SCAN's beside them where those were obtained. The program is the DFT code, a plane-wave PAW code, at 420 eV, with one mean-value k-point in each supercell. In every functional the cell is held at r²SCAN's lattice, and the host's sites and the distances between them are r²SCAN's. At each charge r²SCAN relaxed many starts in the small cell (sites, bonds made or broken, spins and random moves), and the best of those in the main cell. HSE06 then relaxed the best few at the charges that might be stable, with further starts where a carrier might settle on one atom. Charged cells have Kumagai and Oba's correction (Phys. Rev. B 89, 195205), by our own code, with the static permittivity. Band edges are the perfect crystal's in the same functional, a hybrid's from a coarse mesh plus r²SCAN's change to a fine one, and they aren't shifted to the measured gap. As a check of the size, r²SCAN's lowest structures were relaxed again in the large cell. There is no spin–orbit coupling, dispersion term or vibrational energy. Each run's spin is collinear and fixed. Open shells with no net spin were tried only on dangling bonds in a covalent crystal, or where some moments had turned over by themselves. Holes on separate anions were mostly tried only with parallel spins, so their net spin is undecided.", "known_error": "Against 60 measured levels of pairs, most of them in Si and none a deep one in an oxide, this method's HSE06 missed by 0.09 eV on average and by at most 0.42, so close levels or spins may be in the wrong order, and 14 of the 60 came out metastable or at or beyond a band's edge. Against 18 measured binding energies HSE06 missed by 0.21 eV on average and by at most 0.74, nearly always binding too strongly. Other functionals' values weren't checked against measurements. Levels in wide-gap oxides and nitrides are probably less sure, since they move with the share of exact exchange. The large cell moved about 95% of r²SCAN's levels and bindings by 0.09 eV or less, though it tends to move a layered host's further. Searching 61 defects again, with three times the random moves, found a lower state in HSE06 for 5 of them, by 0.2 to 0.5 eV, and at 7 of 183 stable charges.", "definitions": "The two parts are nearest neighbours of their kinds of site, and an interstitial lies beside its partner or on an atom beside it. A binding energy is the separate parts' energy less the pair's, so it's positive where they attract. At a fixed charge the parts share it in the cheapest way that their counted states allow, which may leave a hole (h⁺) or an electron (e⁻) to the crystal. At a given Fermi level each has its own stable charge, and electrons come and go at that level. A neutral defect is the lowest of its neutral state and its charged ones with their carriers given to the crystal, at the band's edge or self-trapped. Each charge has the lowest sites, shape and spin that were found for it, so a level may join states on unlike sites. Levels are thermodynamic. Stable charges, structures and unlabelled values are HSE06's. A level at or just beyond an edge is of a localised state, and may lie inside the real gap, above all where HSE06's is too narrow. Another functional's values are for the same charges, from its own valence band, and may lie outside its own gap. They're left out where no such state was obtained in it, or its lowest isn't counted. A state isn't counted if a carrier has over 30% of its weight spread on the far half of the atoms, so shallow, hydrogen-like levels are missing, and such a donor or acceptor shows as charged across the gap. Nor is one in which the host breaks down at an extreme charge, by joining its anions with more holes than the parts bring or by further atoms leaving their sites, though most that have a milder charge's shape do count, as do most pairs with v_O at +2. Such states weren't searched in full. A state's energy is its cell's less the perfect cell's, with its electrons exchanged at the valence band's top and no reservoir for its atoms. Its nearest atoms are in Å from its middle. An atom's moment is the spin in its share of the cell, which can be a neighbour's dangling bond's. A small v is a vacancy.", "notes_with_values_in_HSE06_unless_they_name_another_method": ["Some of these results are doubtful; see the notes after them."], "band_gap_eV": {"HSE06": 2.24, "r2SCAN": 1.79}, "binding_energies": {"at_fixed_charge": [{"reaction": "v_Te(+2) + v_Te(+2) → v_Te–v_Te(+4)", "binding_eV": {"HSE06": -1.28, "r2SCAN": -1.22, "r2SCAN_in_the_large_cell": -1.22}}, {"reaction": "v_Te(0) + v_Te(+2) → v_Te–v_Te(+2)", "binding_eV": {"HSE06": 0.53, "r2SCAN": 0.57, "r2SCAN_in_the_large_cell": 0.55}}, {"reaction": "v_Te(0) + v_Te(0) → v_Te–v_Te(0)", "binding_eV": {"HSE06": 0.55, "r2SCAN": 0.56, "r2SCAN_in_the_large_cell": 0.59}}], "by_fermi_level_in_HSE06": [{"fermi_level": "the valence band's top", "reaction": "v_Te(+2) + v_Te(+2) → v_Te–v_Te(+4)", "binding_eV": {"HSE06": -1.28}}, {"fermi_level": "mid-gap", "reaction": "v_Te(0) + v_Te(0) → v_Te–v_Te(0)", "binding_eV": {"HSE06": 0.55}}, {"fermi_level": "the conduction band's bottom", "reaction": "v_Te(0) + v_Te(0) → v_Te–v_Te(0)", "doubt": "Undecided, since in HSE06 it would move by -1.0 eV with the rearranged states that aren't counted.", "binding_eV": {"HSE06": 0.55}}], "between_neutral_defects_in_HSE06": {"binding_eV": {"HSE06": 0.55}, "with_their_carriers_in_the_crystal": []}}, "stable_charges_in_HSE06": [4, 2, 0], "charge_transition_levels": [{"transition": "(+4/+2)", "above_valence_band_eV": {"HSE06": 0.16, "r2SCAN": -0.13, "r2SCAN_in_the_large_cell": -0.11}, "below_conduction_band_in_HSE06_eV": 2.08}, {"transition": "(+2/0)", "above_valence_band_eV": {"HSE06": 1.06, "r2SCAN": 0.77, "r2SCAN_in_the_large_cell": 0.75}, "below_conduction_band_in_HSE06_eV": 1.18}], "levels_of_metastable_charges_between": [{"transition": "(+4/+3)", "above_valence_band_eV": {"HSE06": 0.43, "r2SCAN": 0.11}, "below_conduction_band_in_HSE06_eV": 1.81}, {"transition": "(+2/+1)", "above_valence_band_eV": {"HSE06": 1.46}, "below_conduction_band_in_HSE06_eV": 0.78}, {"transition": "(+1/0)", "above_valence_band_eV": {"HSE06": 0.65}, "below_conduction_band_in_HSE06_eV": 1.58}], "parts_alone": {"v_Te": {"stable_charges_in_HSE06": [2, 0], "charge_transition_levels": [{"transition": "(+2/0)", "above_valence_band_eV": {"HSE06": 1.07, "r2SCAN": 0.77, "r2SCAN_in_the_large_cell": 0.77}, "below_conduction_band_in_HSE06_eV": 1.17}], "levels_of_metastable_charges_between": [{"transition": "(+2/+1)", "above_valence_band_eV": {"HSE06": 1.56, "r2SCAN": 1.24, "r2SCAN_in_the_large_cell": 1.24}, "below_conduction_band_in_HSE06_eV": 0.67}, {"transition": "(+1/0)", "above_valence_band_eV": {"HSE06": 0.57, "r2SCAN": 0.29, "r2SCAN_in_the_large_cell": 0.29}, "below_conduction_band_in_HSE06_eV": 1.67}]}}, "states": [{"method": "HSE06", "charge": 4, "stable_for_fermi_levels_eV": [0.0, 0.16], "net_spin_μB": 0, "structure": "One Zn lies between the sites, with 2 Te at 2.46 Å. A 4-fold site of Zn is empty, 1.09 Å from the Zn. A 4-fold site of Te is empty, 3.39 Å from the Zn. A 4-fold site of Te is empty, 3.40 Å from the Zn.", "energy_eV": {"HSE06": 13972.413}, "of_which_Kumagai_Oba_correction_eV": 1.03, "nearest_atoms": ["Zn 0.00 -1.58 0.00", "Te -1.70 -2.11 1.70", "Te 1.70 -2.11 -1.70", "Zn -3.43 -0.86 -3.43", "Zn 3.43 -0.86 3.43", "Zn 3.46 2.93 -0.35", "Zn -0.35 2.93 3.46", "Zn 0.35 2.93 -3.46", "Zn -3.46 2.93 0.35"]}, {"method": "HSE06", "charge": 3, "stable_for_fermi_levels_eV": null, "net_spin_μB": 1, "structure": "One Zn lies between the sites, with 2 Te at 2.67 Å and 1 Zn at 2.91 Å. A 4-fold site of Te is empty, 4.08 Å from the Zn. A 4-fold site of Zn is empty, 1.46 Å from the Zn. A 4-fold site of Te is empty, 2.19 Å from the Zn. Its largest moments, in μB, are 0.39 on Zn and 0.17 on Zn.", "energy_eV": {"HSE06": 13972.843}, "of_which_Kumagai_Oba_correction_eV": 0.456}, {"method": "HSE06", "charge": 2, "stable_for_fermi_levels_eV": [0.16, 1.06], "net_spin_μB": 0, "structure": "One Zn lies between the sites, with 1 Zn at 2.48 Å and 2 Te at 2.83 Å. A 4-fold site of Te is empty, 3.98 Å from the Zn. A 4-fold site of Zn is empty, 1.50 Å from the Zn. A 4-fold site of Te is empty, 1.72 Å from the Zn.", "energy_eV": {"HSE06": 13972.732}, "of_which_Kumagai_Oba_correction_eV": 0.107, "nearest_atoms": ["Zn 0.79 -0.80 0.81", "Zn 2.54 -2.54 0.68", "Te 1.21 1.66 2.14", "Te -1.66 -1.21 2.15", "Zn -0.55 -3.15 -2.55", "Zn 3.15 0.55 -2.56", "Zn -3.68 3.68 1.11", "Zn -3.72 -0.10 -2.62", "Zn 0.10 3.73 -2.62"], "next_state_found": {"method": "HSE06", "higher_by_eV": {"HSE06": 0.06}, "net_spin_μB": 0, "structure": "One Zn lies between the sites, with 1 Zn at 2.55 Å and 1 Te at 2.79 Å. A 4-fold site of Te is empty, 3.60 Å from the Zn. A 4-fold site of Zn is empty, 1.56 Å from the Zn. A 4-fold site of Te is empty, 1.42 Å from the Zn."}}, {"method": "HSE06", "charge": 1, "stable_for_fermi_levels_eV": null, "net_spin_μB": 1, "structure": "One Zn lies between the sites, with 3 Zn at 2.65 to 3.02 Å and 2 Te at 2.94 Å. A 4-fold site of Te is empty, 3.98 Å from the Zn. A 4-fold site of Zn is empty, 1.64 Å from the Zn. A 4-fold site of Te is empty, 1.37 Å from the Zn. Its largest moments, in μB, are 0.19 on Zn, 0.15 on Zn, 0.13 on Zn and 0.11 on Zn.", "energy_eV": {"HSE06": 13974.189}, "of_which_Kumagai_Oba_correction_eV": -0.044}, {"method": "HSE06", "charge": 0, "stable_for_fermi_levels_eV": [1.06, 2.24], "net_spin_μB": 0, "structure": "One Zn lies between the sites, with 1 Zn at 2.47 Å and 2 Te at 2.80 to 2.81 Å. A 4-fold site of Te is empty, 1.75 Å from the Zn. A 4-fold site of Zn is empty, 1.45 Å from the Zn. A 4-fold site of Te is empty, 3.94 Å from the Zn. Of the host's other atoms, these have drawn together: Zn–Zn from 4.32 to 2.54 Å.", "energy_eV": {"HSE06": 13974.844}, "of_which_Kumagai_Oba_correction_eV": 0, "nearest_atoms": ["Zn -0.77 0.82 0.76", "Zn 0.94 -2.10 -2.73", "Zn 2.74 -2.10 -0.93", "Zn -2.51 0.67 2.51", "Te 1.65 2.16 1.24", "Te -1.24 2.17 -1.65", "Zn 3.61 1.01 -3.61", "Zn -3.08 -2.62 -0.56", "Zn 0.57 -2.63 3.09"], "next_state_found": {"method": "HSE06", "higher_by_eV": {"HSE06": 0.16}, "net_spin_μB": 0, "structure": "One Zn lies between the sites, with 1 Zn at 2.58 Å and 1 Te at 2.83 Å. A 4-fold site of Te is empty, 1.45 Å from the Zn. A 4-fold site of Te is empty, 3.39 Å from the Zn. A 4-fold site of Zn is empty, 1.44 Å from the Zn. Of the host's other atoms, these have drawn together: Zn–Zn from 4.32 to 2.55 Å."}}], "search": {"charges_tried": [-2, -1, 0, 1, 2, 3, 4, 5, 6], "r2SCAN_relaxations_in_the_small_cell": 346, "r2SCAN_relaxations_in_the_main_cell": 51, "HSE06_relaxations": 19}, "host_crystal": {"lattice": "relaxed in r²SCAN", "primitive_cell_Å": ["3.0569 -3.0569 0.0000", "-3.0569 0.0000 -3.0569", "3.0569 3.0569 0.0000"], "atoms_Å": ["Zn 0.0000 0.0000 0.0000", "Te 1.5284 -1.5284 -1.5284"], "static_permittivity_in_r2SCAN_xx_yy_zz": [10.5, 10.5, 10.5], "supercells": {"small": {"atoms": 64, "nearest_image_Å": 12.2}, "main": {"atoms": 216, "nearest_image_Å": 18.3, "matrix": [[-3, -6, -3], [-3, 0, 3], [-3, 0, -3]], "k_point": [0.23, -0.23, -0.25]}, "large": {"atoms": 384, "nearest_image_Å": 24.5}}}, "notes_on_the_results": {"notes_with_values_in_HSE06_unless_they_name_another_method": ["In r²SCAN, at some Fermi levels, the atoms of v_Te–v_Te are lower as another defect of charge -2, which isn't counted. There: One Zn lies between the sites, with 2 Zn at 2.50 to 2.68 Å and 2 Te at 2.63 to 2.72 Å. One Zn lies 0.37 Å from a 4-fold site of Te, with 3 Zn at 2.33 to 2.56 Å. A 4-fold site of Te is empty, 6.28 Å from the Zn and 4.30 Å from the Zn. A 4-fold site of Zn is empty, 1.31 Å from the Zn and 2.85 Å from the Zn. A 4-fold site of Zn is empty, 4.18 Å from the Zn and 2.79 Å from the Zn. Those two atoms are 2.50 Å apart. Of the host's other atoms, these have drawn together: Zn–Zn from 4.32 to 2.49 Å.", "v_Te–v_Te(-2) has a state in which atoms of the host have left their sites to take the further electrons, which isn't counted. It would lie under the more positive charges for a Fermi level above 1.65 eV.", "v_Te–v_Te(-1) has a state in which atoms of the host have left their sites to take the further electrons, which isn't counted. It would lie under the more positive charges for a Fermi level above 1.84 eV.", "No state of v_Te–v_Te(+5) was found, as each relaxation that ended had changed it into other defects or distorted the whole cell.", "In r²SCAN, at some Fermi levels, the atoms of v_Te are lower as another defect of charge -2, which isn't counted. There: One Zn lies 0.38 Å from a 4-fold site of Te, with 3 Zn at 2.34 to 2.59 Å. One Zn lies between the sites, with 2 Zn at 2.54 to 2.64 Å and 2 Te at 2.64 to 2.71 Å. A 4-fold site of Zn is empty, 2.92 Å from the Zn and 1.24 Å from the Zn. A 4-fold site of Zn is empty, 2.65 Å from the Zn and 4.14 Å from the Zn. The two empty sites are 4.32 Å apart. Those two atoms are 2.54 Å apart.", "v_Te(-2) has a state in which atoms of the host have left their sites to take the further electrons, which isn't counted. It would lie under the more positive charges for a Fermi level above 1.69 eV.", "v_Te(-1) has a state in which atoms of the host have left their sites to take the further electrons, which isn't counted. It would lie under the more positive charges for a Fermi level above 1.90 eV."]}, "run_times": ["search of many r²SCAN relaxations, four at a time, in the small cell, 12 runs (62 to 63 atoms): 843 to 3,261 s each on 16 vCPUs (AMD EPYC).", "r²SCAN relaxation, in the main cell, 52 runs: 6 to 43 s each on one H100.", "HSE06 band edges, in the primitive cell (2 atoms): 12 s on 32 vCPUs (AMD EPYC).", "r²SCAN band edges, in the primitive cell, 2 runs (2 atoms): 6 to 27 s each on 32 vCPUs (AMD EPYC).", "HSE06 relaxation, in the main cell, 20 runs: 19 to 132 s each on one H100.", "r²SCAN relaxation, in the large cell, 4 runs: 12 to 20 s each on one H100."]}